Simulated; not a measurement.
{"material": "amorphous SiO₂/largely crystalline HfO₂ with an oxide layer of 50% Cs and 50% Nb", "family": "dipole layers between amorphous silica and largely crystalline hafnia", "design": {"dopant": "Cs", "codopant": "Nb", "share": 50}, "added_cations_1e14_per_cm2": {"Cs": 3.63, "Nb": 3.63}, "method": "Learned potentials made this structure. NEP89 quenched the two films, and PET-MAD relaxed them, and then, with every mass set to 25 u, melted the middle of the stack at 5000 K, held it at 3200 K for 4.5 ps, cooled it to 1400 K in 9 ps and then to 100 K, and relaxed it. r²SCAN at 500 eV (PAW, Γ point, dipole correction) then relaxed it for up to 12 steps, towards 0.12 eV/Å. Atoms tagged 0 stayed where the potentials put them, and those tagged 2 moved as one body. The undoped stacks' and crystalline oxides' values were calculated beforehand in the DFT code, with the same PAW files. A threshold shift is the vacuum step of a blank, which is the same stack with a layer of HfO₂, less this stack's.", "check_against_measurements": "This method missed its check: for six elements, differences between mean shifts were 0.32 V off, where 0.25 was allowed and predicting no change gives 0.44. That supports a large change's direction, and not its size. The other quantities are unchecked. No measured shift was compared for Cs. No measured shift was compared for Nb.", "limits": "There is no silicon channel, gate metal or fixed charge, and the layer was put at the interface by hand. The potentials have no explicit long-range electrostatics. PET-MAD's energies favour large dipoles more than r²SCAN's do, so it probably exaggerates differences between layers. The slab's free faces can set its gap. The melt's height is fixed by an assumed volume for each oxide, which the added thickness mostly repeats.", "note": "This is one small glass. Its step scatters from glass to glass by 0.6 to 1.2 V, depending on the layer, so only the mean of many is a prediction. A state's shares are as the DFT code divides it among the atoms, and another division would give other shares.", "zero_of_the_shifts": "The blank only adds HfO₂ to HfO₂, which should shift nothing, yet its vacuum step lies 0.26 ± 0.05 V from that of the stack with no layer, for an unknown cause. So the zero of these shifts is unsure by about that much, and those from the blank were mostly more negative than the measured ones.", "threshold_shift_of_all_cells_V": {"mean": -1.12, "standard_error": 0.103, "cells": 126, "mean_from_the_stack_with_no_layer": -0.86}, "r2SCAN": {"vacuum_step_hafnia_less_silica_eV": -0.257, "slab_gap_eV": 3.108, "highest_filled_state_shares": {"O": 0.95, "Si": 0.0, "Hf": 0.04, "Nb": 0.01, "Cs": 0.0}, "lowest_empty_state_shares": {"O": 0.33, "Si": 0.03, "Hf": 0.05, "Nb": 0.59, "Cs": 0.01}, "threshold_shift_V": -1.639, "largest_force_left_eV_per_angstrom": 0.09, "dopants": {"Cs": {"effective_coordination_number": 6.82, "oxygen_bond_angstrom": 3.185, "share_of_its_oxygens_on_Si": 0.74, "share_of_its_oxygens_on_Hf": 0.26}, "Nb": {"effective_coordination_number": 4.38, "oxygen_bond_angstrom": 1.905, "share_of_its_oxygens_on_Si": 0.28, "share_of_its_oxygens_on_Hf": 0.67}}, "Si_O_Si_bridges": 44, "oxygens_on_one_Si": 9, "O_O_bonds": 0}, "structure_from_the_learned_potentials": {"cell_angstrom": [10.5, 10.5, 30.0], "elements": "O O O O Si Si O Si Si Si Si O O Si O O O O Si O O O Si O O O Si Si O Si Si Si Si O O O O Si O O O Si O Si O O O O Si O O O O O O Si Si O Si O O O O O Si O O O O Si O O Hf O O O O O O O O O O O O O O Hf O Hf O Hf O O Hf O O O O O Hf Hf O Hf O O O O O Hf O Hf Hf Hf O Hf O Hf O Hf O O O O O O Hf Hf Hf O Hf O O O Hf Hf Hf O O O O Hf Hf O O O O O Nb Nb O O O Cs Cs O O O Nb O Cs O Nb Cs", "tags": "11100110101111110100100100100100010101110111101110000011010011101010010111211112112221122211221212112121222222211222121212121112221211212112111211111111111111111111", "positions_angstrom": [[2.125, 3.65, 13.33], [8.169, 8.731, 10.886], [3.216, 4.7, 16.018], [1.158, 9.436, 7.204], [10.282, 9.322, 8.01], [3.837, 7.851, 14.518], [2.266, 9.198, 11.503], [3.871, 9.848, 6.518], [1.339, 2.861, 12.115], [7.702, 5.45, 6.47], [3.48, 0.343, 9.351], [3.971, 7.402, 10.728], [1.041, 5.791, 10.979], [6.956, 7.875, 11.627], [1.679, 2.269, 18.456], [10.231, 2.998, 12.164], [6.388, 6.367, 6.271], [10.376, 10.317, 11.644], [8.786, 3.986, 8.863], [4.925, 8.612, 6.348], [10.315, 4.448, 9.097], [4.45, 1.598, 8.84], [5.206, 7.167, 7.031], [7.51, 7.392, 13.04], [5.641, 7.363, 8.596], [8.546, 9.056, 5.43], [7.413, 5.242, 16.473], [4.771, 2.083, 7.327], [7.656, 3.997, 5.735], [1.233, 4.672, 9.827], [1.164, 9.407, 5.592], [3.706, 4.853, 7.927], [9.131, 0.048, 5.833], [4.68, 5.103, 9.28], [3.899, 6.18, 6.991], [9.083, 5.3, 11.895], [9.299, 10.493, 7.463], [8.739, 3.693, 11.883], [5.742, 8.883, 11.784], [5.699, 6.365, 20.385], [9.624, 7.906, 7.55], [9.78, 8.911, 11.043], [0.447, 5.803, 13.644], [6.992, 7.175, 14.553], [4.266, 10.251, 10.615], [0.422, 7.996, 5.184], [1.944, 0.661, 9.81], [5.372, 7.316, 14.663], [5.111, 6.583, 9.897], [3.931, 3.467, 7.095], [6.352, 2.299, 7.194], [4.395, 0.877, 6.283], [0.125, 0.099, 5.127], [2.744, 9.601, 5.334], [7.81, 8.138, 15.489], [1.488, 0.074, 11.301], [9.46, 7.758, 5.914], [1.831, 3.392, 10.654], [7.792, 2.586, 6.541], [8.871, 6.288, 5.694], [7.61, 3.028, 12.729], [8.241, 3.488, 10.278], [6.436, 6.513, 10.854], [8.246, 1.367, 5.551], [3.985, 8.875, 11.594], [8.867, 2.793, 7.752], [1.809, 1.321, 12.316], [2.251, 5.004, 8.625], [7.91, 5.144, 8.075], [10.449, 6.14, 12.155], [3.472, 9.816, 8.106], [10.438, 9.079, 9.571], [0.923, 4.013, 17.843], [3.82, 8.863, 13.269], [1.533, 9.414, 24.87], [8.609, 9.157, 21.231], [1.801, 7.805, 20.257], [8.515, 6.092, 17.241], [5.584, 8.955, 20.801], [6.775, 5.916, 24.873], [3.745, 7.442, 18.53], [10.1, 7.777, 19.018], [1.847, 7.664, 23.054], [9.59, 9.419, 24.821], [9.587, 5.923, 24.828], [6.405, 1.819, 17.727], [8.681, 2.478, 21.288], [5.628, 0.666, 24.442], [4.378, 4.174, 22.86], [8.22, 5.92, 23.351], [2.822, 1.931, 21.042], [0.01, 7.38, 20.916], [4.377, 0.666, 22.855], [7.103, 4.168, 23.058], [3.885, 7.69, 20.627], [7.102, 0.668, 23.057], [3.39, 5.823, 21.295], [4.333, 5.926, 24.818], [8.354, 6.199, 21.198], [0.422, 7.945, 16.557], [5.631, 4.168, 24.445], [5.043, 0.574, 20.831], [7.101, 7.668, 23.06], [4.998, 4.425, 20.756], [1.85, 0.666, 23.053], [9.63, 0.668, 22.867], [9.589, 2.418, 24.822], [6.776, 9.418, 24.873], [1.848, 4.17, 23.048], [2.965, 9.416, 23.337], [4.334, 9.419, 24.81], [7.2, 10.404, 18.078], [1.559, 7.812, 18.18], [0.385, 0.666, 24.448], [9.629, 4.17, 22.868], [5.627, 7.667, 24.446], [7.213, 4.107, 19.685], [0.386, 4.167, 24.449], [0.465, 0.295, 20.244], [0.383, 7.665, 24.452], [3.234, 9.65, 21.209], [1.532, 5.913, 24.872], [8.748, 10.046, 16.972], [1.532, 2.42, 24.864], [5.458, 2.501, 21.034], [7.923, 3.686, 16.59], [9.039, 0.618, 20.656], [2.968, 5.918, 23.34], [8.218, 9.418, 23.349], [4.335, 2.419, 24.809], [9.162, 4.393, 20.701], [6.776, 2.418, 24.869], [7.474, 8.402, 18.633], [1.836, 5.735, 18.034], [8.22, 2.418, 23.348], [7.119, 7.79, 20.445], [2.967, 2.419, 23.335], [9.72, 3.909, 18.82], [7.003, 0.398, 20.08], [9.63, 7.665, 22.867], [0.32, 5.488, 20.78], [9.028, 8.032, 17.125], [4.05, 5.577, 17.667], [4.377, 7.666, 22.857], [3.518, 0.918, 16.034], [4.092, 4.238, 19.042], [10.241, 7.726, 11.995], [5.93, 5.406, 17.108], [7.725, 2.926, 18.313], [1.851, 4.957, 14.69], [3.339, 8.549, 15.904], [7.292, 5.605, 14.889], [0.623, 4.131, 15.896], [0.643, 0.187, 15.172], [6.528, 0.982, 14.59], [2.904, 6.545, 14.231], [5.66, 9.809, 16.968], [2.081, 9.806, 18.132], [3.818, 10.089, 17.108], [4.093, 0.514, 19.017], [7.001, 0.884, 10.353], [8.828, 1.434, 18.727], [2.157, 0.906, 19.669], [5.182, 4.49, 12.912]]}, "structure_after_r2SCAN": {"cell_angstrom": [10.5, 10.5, 30.0], "elements": "O O O O Si Si O Si Si Si Si O O Si O O O O Si O O O Si O O O Si Si O Si Si Si Si O O O O Si O O O Si O Si O O O O Si O O O O O O Si Si O Si O O O O O Si O O O O Si O O Hf O O O O O O O O O O O O O O Hf O Hf O Hf O O Hf O O O O O Hf Hf O Hf O O O O O Hf O Hf Hf Hf O Hf O Hf O Hf O O O O O O Hf Hf Hf O Hf O O O Hf Hf Hf O O O O Hf Hf O O O O O Nb Nb O O O Cs Cs O O O Nb O Cs O Nb Cs", "tags": "11100110101111110100100100100100010101110111101110000011010011101010010111211112112221122211221212112121222222211222121212121112221211212112111211111111111111111111", "positions_angstrom": [[2.203, 3.617, 13.273], [8.244, 8.662, 10.864], [3.408, 4.644, 15.943], [1.158, 9.436, 7.204], [10.282, 9.322, 8.01], [4.006, 7.734, 14.489], [2.356, 9.157, 11.551], [3.871, 9.848, 6.518], [1.416, 2.811, 12.078], [7.702, 5.45, 6.47], [3.514, 0.322, 9.366], [4.024, 7.356, 10.739], [1.098, 5.688, 11.019], [7.032, 7.806, 11.602], [1.946, 2.166, 18.427], [10.308, 2.928, 12.091], [6.388, 6.367, 6.271], [10.446, 10.231, 11.677], [8.786, 3.986, 8.863], [4.925, 8.612, 6.348], [10.322, 4.435, 9.099], [4.45, 1.598, 8.84], [5.206, 7.167, 7.031], [7.612, 7.328, 13.001], [5.641, 7.363, 8.596], [8.546, 9.056, 5.43], [7.646, 5.087, 16.409], [4.771, 2.083, 7.327], [7.656, 3.997, 5.735], [1.253, 4.613, 9.826], [1.164, 9.407, 5.592], [3.706, 4.853, 7.927], [9.131, 0.048, 5.833], [4.707, 5.083, 9.253], [3.899, 6.18, 6.991], [9.148, 5.224, 11.944], [9.299, 10.493, 7.463], [8.81, 3.619, 11.876], [5.831, 8.835, 11.724], [5.984, 6.203, 20.356], [9.624, 7.906, 7.55], [9.849, 8.842, 11.043], [0.54, 5.758, 13.682], [7.162, 7.047, 14.527], [4.328, 10.214, 10.605], [0.422, 7.996, 5.184], [1.978, 0.6, 9.836], [5.538, 7.179, 14.617], [5.153, 6.546, 9.894], [3.931, 3.467, 7.095], [6.352, 2.299, 7.194], [4.395, 0.877, 6.283], [0.125, 0.099, 5.127], [2.744, 9.601, 5.334], [8.004, 7.991, 15.463], [1.55, 0.012, 11.332], [9.46, 7.758, 5.914], [1.885, 3.312, 10.594], [7.792, 2.586, 6.541], [8.871, 6.288, 5.694], [7.717, 2.898, 12.723], [8.251, 3.475, 10.278], [6.497, 6.455, 10.819], [8.246, 1.367, 5.551], [4.073, 8.829, 11.6], [8.867, 2.793, 7.752], [1.878, 1.273, 12.32], [2.251, 5.004, 8.625], [7.91, 5.144, 8.075], [10.52, 6.063, 12.195], [3.472, 9.816, 8.106], [10.472, 9.072, 9.563], [1.168, 3.91, 17.854], [3.968, 8.79, 13.273], [1.867, 9.241, 24.864], [8.918, 8.98, 21.213], [2.064, 7.652, 20.238], [8.764, 5.929, 17.166], [5.862, 8.787, 20.775], [7.11, 5.742, 24.866], [4.012, 7.324, 18.507], [10.353, 7.621, 18.982], [2.182, 7.49, 23.047], [9.925, 9.246, 24.814], [9.921, 5.75, 24.821], [6.657, 1.652, 17.722], [8.988, 2.306, 21.276], [5.962, 0.493, 24.435], [4.712, 4.0, 22.854], [8.554, 5.746, 23.344], [3.093, 1.745, 21.02], [0.276, 7.213, 20.884], [4.712, 0.493, 22.849], [7.437, 3.995, 23.051], [4.156, 7.525, 20.606], [7.436, 0.494, 23.05], [3.675, 5.654, 21.276], [4.668, 5.753, 24.812], [8.65, 6.037, 21.183], [0.654, 7.804, 16.521], [5.966, 3.994, 24.438], [5.306, 0.401, 20.813], [7.436, 7.494, 23.053], [5.266, 4.268, 20.705], [2.185, 0.493, 23.046], [9.964, 0.494, 22.86], [9.924, 2.244, 24.815], [7.111, 9.244, 24.866], [2.182, 3.997, 23.041], [3.3, 9.242, 23.33], [4.669, 9.245, 24.804], [7.447, 10.239, 18.072], [1.791, 7.695, 18.158], [0.719, 0.492, 24.441], [9.963, 3.997, 22.861], [5.961, 7.494, 24.439], [7.475, 3.946, 19.674], [0.72, 3.993, 24.442], [0.737, 0.15, 20.199], [0.717, 7.491, 24.445], [3.526, 9.474, 21.205], [1.866, 5.739, 24.865], [8.978, 9.89, 16.943], [1.866, 2.246, 24.858], [5.695, 2.336, 20.966], [8.121, 3.524, 16.534], [9.314, 0.458, 20.632], [3.302, 5.744, 23.333], [8.552, 9.244, 23.343], [4.669, 2.245, 24.803], [9.43, 4.224, 20.687], [7.11, 2.244, 24.862], [7.738, 8.242, 18.627], [2.086, 5.635, 17.99], [8.554, 2.244, 23.341], [7.396, 7.624, 20.444], [3.301, 2.246, 23.328], [9.953, 3.746, 18.783], [7.278, 0.231, 20.08], [9.964, 7.491, 22.86], [0.589, 5.317, 20.696], [9.257, 7.872, 17.099], [4.293, 5.475, 17.618], [4.711, 7.493, 22.851], [3.809, 0.749, 15.994], [4.35, 4.13, 18.981], [10.317, 7.644, 11.972], [6.168, 5.278, 17.047], [7.977, 2.774, 18.284], [1.98, 4.898, 14.681], [3.552, 8.387, 15.908], [7.496, 5.474, 14.826], [0.828, 4.01, 15.914], [0.877, 0.052, 15.216], [6.818, 0.776, 14.578], [3.044, 6.466, 14.161], [5.911, 9.618, 16.964], [2.324, 9.686, 18.098], [4.083, 9.931, 17.089], [4.345, 0.346, 18.996], [7.08, 0.82, 10.286], [9.075, 1.273, 18.706], [2.417, 0.778, 19.622], [5.299, 4.34, 13.012]]}, "run_times": ["melt and quench of 2 cells with the learned potential PET-MAD, 64 runs (164 atoms): 2,175 to 7,073 s each on 4 vCPUs (AMD EPYC, Intel Xeon).", "r²SCAN relaxation, 127 runs (164 atoms): 113 to 1,420 s each on 16 vCPUs (AMD EPYC, Intel Xeon).", "HSE06 single point, 4 runs (164 atoms): 481 to 994 s each on 16 vCPUs (AMD EPYC, Intel Xeon)."]}